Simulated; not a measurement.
{"fragment": "Ti(HBr)(NH2)Br2", "formula": "TiH3NBr3", "face": "TiN(100)", "about": "Part of a network of reactions for the thermal atomic layer deposition of TiN on itself. The slab was cut from the crystal at rev-vdW-DF2's lattice (a = 4.230 Å), and is 6.4 Å thick, with its lowest 50% of atoms held and N and Ti outermost. In rev-vdW-DF2 it had the lowest surface energy of 6 endings with the film's own formula, of 6 low-index faces that aren't polar, each in its smallest cell. In rev-vdW-DF2's tests of this slab with Cl, CO and an adatom, a finer k-mesh than the energies' moved an energy of adsorption by up to 0.03 eV (1.4%), a wider cell (where the site was the same) by 0.010 eV (0.5%), and more held layers by 0.12 eV (6.2%), where the percentages are of those energies' mean size. Its low work function can bring the program's warning of density in the vacuum, but 7.5 Å more vacuum moved the energies of NH₃, NH₂ and Br by under 0.001 eV (0.1% of their binding). Vibrations are taken on a rigid slab, so by the reduced mass the stretch of a bond to one of its N, other than H's, can be a quarter or more too low.", "method": "Plane-wave PAW DFT. rev-vdW-DF2 made the structures and vibrations, from starts that learned potentials proposed, and r²SCAN+rVV10, optB88-vdW and RPBE are single points on those structures. optB88-vdW is close kin to rev-vdW-DF2, so their agreement shows little, and RPBE has no dispersion, so it binds large fragments too weakly. A star marks what is adsorbed. Each fragment is alone in its cell on a clean face, where a film that grows is crowded and rough. Energies are electronic, with no zero-point energy unless they say so. The slab is Ti48N48, with its lowest 48 atoms held, in a cell of 1.07 nm² by 25 Å, with a dipole correction. Its k-mesh is 2×2 shifted for structures and 3×3 for energies, which are extrapolated from a Gaussian smearing of 0.2 eV. Each energy had a search for lower electronic states. rev-vdW-DF2's also tested for a magnet, and the other methods have spin only where it found one. Free molecules and solids were relaxed in rev-vdW-DF2 too, in cells and meshes of their own, and each method has one cutoff for them and the slab. Atoms count as bonded within 1.22 times the sum of their covalent radii plus 0.1 Å, and hollows of different stacking aren't told apart. Wavenumbers are with the slab held still, so by the reduced mass the stretch of a bond to one of its atoms is too low, by up to about half where that atom is much the lighter.", "search": "The learned potential PET-MAD relaxed 112 starts, which were made by docking it at random sites. It then tried 96 changes to the lowest. Another learned potential relaxed 144 more starts. DFT relaxed 2 of the proposed structures.", "known_errors": ["Against 9 binding energies of H, O and small molecules on Ru, Rh and Ir, derived from measurements, the mean absolute error was 0.33 eV (29% of the mean size) in rev-vdW-DF2, 0.49 (43%) in r²SCAN+rVV10, 0.33 (29%) in optB88-vdW and 0.29 (25%) in RPBE. In rev-vdW-DF2, all of them were too strong. RPBE's error is mostly that of NH₃ and two alkanes, which it binds too weakly or not at all. In rev-vdW-DF2, 7 differences between them of over 0.2 eV (0.61 on average) were 25% off, and 100% had the right sign. So rev-vdW-DF2 missed our pass mark (0.2 eV and 25%, with differences under 50% off and 85% right in sign). Trends between faces are barely tested. No measured case had a halogen, a precursor or a large ligand, or was on Mo or a compound.", "In all 26 whole reactions that were checked against tabulated enthalpies (of metal halides, carbonyls and RuO₄), all four methods put the way from the gaseous precursor to the film too far uphill, by a mean 1.6 to 1.9 eV a molecule (47% to 57% of the mean size). Their spread doesn't show this error, and how it's shared among the steps is unknown.", "A random 75 early fragments were searched again, about three times as hard and from another seed. In rev-vdW-DF2 that found a state over 0.1 eV lower (3% of a mean formation energy) in 6 of them, by at most 0.8 eV. The larger ones among them had had about 50 to 65 starts on PET-MAD, where later ones have 112."], "first_starts_that_became_something_else_on_PET-MAD": {"Ti(NH2)Br3* + H*": 62, "Ti(NH2)Br2* + HBr*": 19, "Ti(NH2)Br2* + Br* + H*": 7, "Ti(NH3)Br3*": 3, "others": 2}, "formation_energy_eV": {"reaction": "Ti(solid) + 3 HBr(g) + NH3(g) → Ti(HBr)(NH2)Br2* + 1.5 H2(g)", "rev-vdW-DF2": -5.96, "r²SCAN+rVV10": -6.71, "optB88-vdW": -6.31, "RPBE": -3.94, "range": "2.77 eV, 48% of their mean size (0.75 eV without RPBE)", "signs": "agree"}, "in_rev-vdW-DF2": {"bonded": "Ti to 1 N and 4 Ti; Br to 1 Ti (×3); N to 1 Ti", "bonds_to_the_slab_Å": {"Ti1–N(s)": [1.94], "Ti1–Ti(s)": [2.91, 2.99, 3.08, 3.14], "Br2–Ti(s)": [2.96], "Br4–Ti(s)": [2.86], "Br5–Ti(s)": [2.76], "N6–Ti(s)": [2.19]}, "own_bonds_Å": {"Ti1–Br2": 2.79, "Br2–H3": 1.6, "Ti1–Br4": 2.64, "Ti1–Br5": 2.51, "Ti1–N6": 2.03, "N6–H7": 1.02, "N6–H8": 1.02}, "bader_charge_e": -0.35, "bader_charges_e": {"Ti1": 1.56, "Br2": -0.39, "H3": 0.23, "Br4": -0.55, "Br5": -0.65, "N6": -1.25, "H7": 0.35, "H8": 0.34}, "work_function_eV": {"clean": 3.17, "with_it": 3.52}, "d_band_centre_of_the_bonded_atoms_when_clean_eV": 0.79, "moment_of_the_cell_μB": 0.65, "largest_move_of_a_slab_atom_Å": 0.17, "wavenumbers_cm-1": "41 55 61 69 81 86 96 114 152 168 196 262 304 348 480 530 553 567 640 645 1199 1478 3342 3423", "structure_Å": "Ti1 0.00 0.00 2.03; Br2 2.65 0.29 2.85; H3 2.00 -1.16 2.94; Br4 0.64 -2.45 2.78; Br5 -0.41 2.39 2.70; N6 -1.97 -0.46 2.18; H7 -2.58 0.26 2.57; H8 -2.24 -1.36 2.56; Ti(s) 0.55 -2.18 -0.07; Ti(s) -0.31 2.14 -0.05; Ti(s) 2.28 0.41 -0.09; Ti(s) -2.02 -0.45 -0.01; N(s) 0.13 -0.02 0.09"}, "run_times": ["a search for a fragment's poses with the learned potential PET-MAD (104 atoms): 903 s on 16 vCPUs (AMD EPYC).", "relaxations with a learned potential, and not DFT (104 atoms): 26 s on one shared H100.", "rev-vdW-DF2 relaxation of a slab, 3 runs (96 to 104 atoms): 72 to 439 s each on 16 vCPUs (AMD EPYC, Intel Xeon).", "rev-vdW-DF2 single point on a slab, with a search for lower electronic states, 2 runs (96 atoms): 53 to 339 s each on 16 vCPUs (AMD EPYC, Intel Xeon).", "r²SCAN+rVV10 single point on a slab, with a search for lower electronic states (96 atoms): 141 s on 16 vCPUs (AMD EPYC).", "optB88-vdW single point on a slab, with a search for lower electronic states (96 atoms): 53 s on 16 vCPUs (AMD EPYC).", "RPBE single point on a slab, with a search for lower electronic states (96 atoms): 125 s on 16 vCPUs (Intel Xeon).", "rev-vdW-DF2 single point on a slab, with a search for lower electronic states (104 atoms): 203 s on 32 vCPUs (AMD EPYC).", "rev-vdW-DF2 force constants of an adsorbate by finite differences in the DFT code, 2 runs (104 atoms): 588 to 1,964 s each on 16 vCPUs (AMD EPYC, Intel Xeon).", "r²SCAN+rVV10 single point on a slab, with a search for lower electronic states (104 atoms): 243 s on 32 vCPUs (AMD EPYC).", "optB88-vdW single point on a slab, with a search for lower electronic states (104 atoms): 196 s on 32 vCPUs (AMD EPYC).", "RPBE single point on a slab, with a search for lower electronic states (104 atoms): 144 s on 32 vCPUs (AMD EPYC)."]}